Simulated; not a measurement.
{"formula": "Zr4Cu2C", "space_group": "Fd-3m", "property": "Bader charges", "method": {"name": "r²SCAN, with Bader's analysis of the density", "program": "our DFT code", "known_error": "In our tests on over 100 crystals, our DFT code's and VASP's mean charges of an element differed by 0.01 e in the median, and by about 0.3 e at most, in perchlorates, where our DFT code's match a calculation with all the electrons."}, "notes": ["Sites are numbered by element in the order of the structure's list, and are given only where an element's atoms differ by 0.05 e or more.", "A Bader charge is not an oxidation state: in a salt it's usually smaller, and in an alloy it also counts how the atoms share the space.", "Our own script averages the atoms' charges, and gives any maximum of the density on a bond between two like atoms of a non-metal or metalloid to those atoms.", "Electrons between the atoms, as in an electride, count as an atom's unless the density has a maximum there."], "structure": {"origin_choice": 2, "cell": {"a": 12.393}, "sites": [["Zr", "16c", 0, 0, 0], ["Zr", "48f", 0.4428, 0.125, 0.125], ["Cu", "32e", 0.2066, 0.2066, 0.2066], ["C", "16d", 0.5, 0.5, 0.5]], "relaxed_in": "r²SCAN", "starting_structure": "a calculated one from the Alexandria database"}, "values": {"mean_charges_e": {"Zr": 1.22, "Cu": -1.35, "C": -2.2}, "charges_of_unlike_sites_e": {"Zr1": 0.91, "Zr2": 1.33}, "mean_basin_volumes_Å3": {"Zr": 16.2, "Cu": 19.9, "C": 14.4}}, "ground_state": {"method": "r²SCAN", "program": "our DFT code", "energy_above_hull_meV_per_atom": 29, "magnetic_order": "none"}, "run_times": {"this_property": ["Our DFT code, r²SCAN single point with Bader charges (28 atoms, 6×6×6 k-mesh): 34 s on 16 vCPUs (Intel Xeon)."]}}